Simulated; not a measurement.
{"formula": "BaTl2Sb", "space_group": "P4mm", "property": "Mössbauer parameters", "of": {"nucleus": "121Sb"}, "method": {"name": "r²SCAN+rVV10", "program": "dft", "known_error": "In our tests its isomer shifts missed 16 measured ones by 0.5 mm/s on average, and its quadrupole couplings missed 83 measured ones of various elements, three of them Sb's, by 10% in the median."}, "notes": ["The parameters are for atoms at rest. Velocities are for the γ ray of 37.13 keV. The coupling is eQVzz, for the ground level's tabulated quadrupole moment Q of −543 mb (Stone, IAEA, INDC(NDS)-0833, 2021).", "The isomer shift is against InSb, from the density at the nucleus by a straight line that is fitted to the measured shifts of 16 sites. In our tests that line put InSb itself at +0.47 mm/s, and not at zero. How well it ranks similar crystals hasn't been tested.", "Spin–orbit coupling is left out, which can move the gradients at and beside Tl and Sb. In our tests it moved some heavy elements' by next to nothing, and Bi's in Bi₂Se₃ by over half."], "structure": {"cell": {"a": 4.725, "c": 6.129}, "sites": [["Ba", "1a", 0, 0, 0], ["Tl", "2c", 0.5, 0, 0.4632], ["Sb", "1b", 0.5, 0.5, 0.8177]], "relaxed_in": "r²SCAN+rVV10", "starting_structure": "a calculated one from the Alexandria database"}, "values": {"sites": {"Sb": {"isomer_shift_mm_per_s": -0.09, "quadrupole_coupling_mm_per_s": -3.0, "Vzz_1e21_V_per_m2": 6.85, "asymmetry": 0, "Vzz_axis": "along c"}}}, "ground_state": {"method": "r²SCAN+rVV10", "program": "dft", "energy_above_hull_meV_per_atom": 0, "magnetic_order": "none"}, "notes_on_the_results": {"notes": ["By Löwdin's projections, Sb's valence shell holds 1.54 s and 3.57 p electrons, of which the p orbital along the axis of Vzz holds 1.16 electrons, and the two across it 1.20 each on average. These counts move charge from anions to cations, so they compare only between sites with like neighbours, and to about 0.03 electron. In our tests an imbalance of under 0.2 electron followed the gradient poorly. In a few test crystals an s electron was worth about −19 mm/s of shift, and a p electron +1.", "The remaining notes are on the crystal's structure and ground state.", "Spin–orbit coupling takes the ground state's density of states at the Fermi level from 0.25 to 0.35 per eV per atom."]}, "run_times": {"this_property": ["r²SCAN+rVV10 single point with electric field gradients, 2 runs (4 atoms): 10 s (7,514 k-points) and 11 s (2,880 k-points) on 16 vCPUs.", "r²SCAN+rVV10 single point (4 atoms, 1,536 k-points): 38 s on 4 vCPUs (Intel Xeon).", "Together these used 8.1 vCPU-minutes."]}}